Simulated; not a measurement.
{"formula": "TlSrF5", "space_group": "C2/c", "property": "lattice thermal conductivity", "of": {"temperature_K": 600}, "method": {"name": "the phonons' Boltzmann equation with three-phonon, four-phonon and isotope scattering, and wave-like tunnelling between branches, on forces from r²SCAN", "program": "The DFT code, phono3py 4.13 and FourPhonon 1.3, with our own scripts for the force constants", "known_error": "In our tests near 300 K, some in PBEsol, crystals that were too anharmonic for this method or had imaginary modes came out at 0.3 to 4 times the measured value."}, "notes": ["The crystal is taken as perfectly ordered, and any mixing of its elements on one kind of site, as in a solid solution, would usually lower the conductivity, and greatly if their masses differ widely.", "An element's sites are numbered in the order in which the structure lists them.", "Wavevectors q are in the reciprocal axes of the conventional cell. After ≡ comes the shortest equivalent one.", "The vibrations are calculated without spin–orbit coupling, which can shift them with such heavy atoms.", "The remaining notes are on the crystal's structure and ground state.", "The gap of a halide in r²SCAN is typically 25 to 35% too narrow, by our tests."], "caution": "Some of these results are doubtful; see the notes after them.", "values": {"conductivity_W_per_m_K": null}, "structure": {"cell": {"a": 4.326, "b": 15.586, "c": 5.574, "beta": 92.6}, "sites": [["Tl", "4e", 0, 0.0766, 0.25], ["Sr", "4e", 0, 0.3251, 0.25], ["F", "4e", 0, 0.628, 0.25], ["F", "8f", 0.0078, 0.1894, -0.0011], ["F", "8f", 0.2399, 0.0372, 0.604]], "relaxed_in": "r²SCAN", "starting_structure": "a calculated one, made by putting other elements into a structure from the Materials Project or the Crystallography Open Database and relaxing it with the learned potential PET-OMat"}, "ground_state": {"method": "r²SCAN", "program": "dft", "energy_above_hull_meV_per_atom": 0, "magnetic_order": "none"}, "notes_on_the_results": {"notes": ["The conductivity isn't settled, since at 600 K the calculated widths of its phonons are on average 16.1% of their frequencies, counting none as over 100%, and we trust this perturbation theory only up to 8%. The fitted force constants give no imaginary phonon.", "The solution itself came to 1.02 W/(m K), as a mean over directions. That and the figures below may be far off, and count as no values. In our tests, crystals that were too anharmonic mostly came out at 0.4 to 0.9 times their measured conductivities, but CuI at 4 times. The force constants were fitted to the forces in 100 randomly displaced supercells, with Born charges found by perturbation theory with r²SCAN.", "By direction, the solution came to 1.10 W/(m K) along a, 0.93 along b and 1.01 along c, and its principal values are 0.93, 0.95 and 1.18. The lowest lies along b.", "The heat capacity is 3.00 MJ/(m³ K). In displacements as large as classical thermal motion's, the cubic forces are 28% of the harmonic ones. The strongest bonds set that figure, which says little of a loosely held atom. Over all the modes, most of which carry little heat, the phonons' widths are on average 16.1% of their frequencies. Four-phonon collisions make 32% of the scattering of those that carry the heat.", "Half of the heat is carried by phonons below 57 cm⁻¹, and nine tenths below 279, in a spectrum that reaches 471. Half is carried by free paths of over 1.3 nm, in modes that hold 1.7% of the heat capacity. Half is carried by phonons that are faster than 2.0 km/s, and half by those that live longer than 0.72 ps. These medians follow whichever modes still carry the heat, so more scattering can raise them.", "By frequency, in steps of 50 cm⁻¹ from zero, the shares of the heat are 45, 22, 10, 5, 5, 6 and 5%, with 3% above 350. By branch, counted from the lowest at each wavevector, the first 6 carry 13, 29, 14, 3, 5 and 2%, and the other 36 together 34%.", "These are the 8 modes with the largest shares of the heat on this mesh of 594 wavevectors, each with its number of equivalent wavevectors, its frequency, speed and lifetime, and their joint share: branch 2 at q = (0, 1/3, 0), ×2, 17 cm⁻¹, 2.3 km/s, 16 ps, 3.0%; branch 2 at q = (1/11, 0, 0), ×2, 19 cm⁻¹, 2.7 km/s, 11 ps, 2.8%; branch 2 at q = (1/11, 1/3, 0), ×4, 25 cm⁻¹, 2.5 km/s, 5.9 ps, 2.2%; branch 2 at q = (0, 0, 1/9), ×2, 18 cm⁻¹, 2.7 km/s, 9.4 ps, 2.2%; branch 3 at q = (0, 1/3, 1/9), ×4, 41 cm⁻¹, 4.1 km/s, 2.0 ps, 2.0%; branch 3 at q = (1/11, 0, 0), ×2, 32 cm⁻¹, 4.4 km/s, 2.7 ps, 1.9%; branch 3 at q = (0, 0, 1/9), ×2, 26 cm⁻¹, 3.9 km/s, 3.7 ps, 1.8%; branch 2 at q = (0, 1/3, 1/9), ×4, 22 cm⁻¹, 2.5 km/s, 4.5 ps, 1.6%. The modes nearest Γ also stand for the longer waves that the mesh misses, so their shares, and those of the lowest frequencies, depend on the mesh. The four-phonon rates are sampled at random, so the lifetime and share of a mode that is scattered mostly that way can be far off.", "It would be 30% higher without four-phonon scattering, the same with one isotope of each element, and the same by relaxation times, which treat every collision as resisting the flow. Tunnelling between modes gives 61% of it, or 0.62 W/(m K), which is left out of the shares of the heat above. Our own correction for the longest sound waves, which phono3py's mesh samples poorly, gives 4% of the conductivity. In grains of 100 nm, whose walls scatter every phonon, it is 1.00 W/(m K), or 98% as much. That includes 0.62 W/(m K) of tunnelling, which was calculated again with the walls' scattering added to the modes' widths. Of the heat in those grains, tunnelling aside, half is carried below 62 cm⁻¹ and nine tenths below 284, and the lowest three branches carry 54%. With tunnelling, the conductivity within such a grain is 1.08 W/(m K) along a, 0.91 along b and 0.99 along c. Tunnelling isn't calculated again for the mean values without four-phonon scattering and with one isotope of each element, but is held at 0.62 W/(m K).", "By the fitted force constants, the lowest optical mode at Γ is 47 cm⁻¹, with 48% of its kinetic energy on Sr and 44% on F (16% on F1 and 16% on F3); and the lowest mode of the waves that double the cell, at the zone-boundary point q = (1, 0, 0) ≡ (0, 1, 0), is 8 cm⁻¹, with 49% of its kinetic energy on Sr, 29% on F (17% on F2) and 23% on Tl. Under 40 cm⁻¹ the fit can be off by tens of cm⁻¹, and can hide a weak instability. A mode can be low because its atoms are heavy, so these shares needn't show which atom is held most loosely.", "At 600 K its phonons are strongly damped. Heat then also shifts their frequencies, which is left out, and can change the value by a third or more.", "A separate calculation of its harmonic spectrum, by frozen waves, found no imaginary mode at its own wavevectors."]}, "run_times": {"this_property": ["Drawing of randomly displaced supercells: 2 s on 4 vCPUs (AMD EPYC).", "r²SCAN single point, 32 runs: from 12 s (70 atoms, 2 k-points) to 31 s (42 atoms, 2×2×2 k-mesh) on 4 vCPUs, summing to 9.3 min.", "r²SCAN single point, 72 runs: from 6 s (56 atoms, 2×2×2 k-mesh) to 29 s (70 atoms, 2×2×2 k-mesh) on 16 vCPUs, summing to 12 min.", "r²SCAN DFPT permittivity and Born charges with their ground state (14 atoms, 48 k-points, further k-points of its own for the field's response): 57 s on 4 vCPUs (Intel Xeon 6975P-C).", "phono3py and FourPhonon, phonon Boltzmann transport with three-phonon scattering and randomly sampled four-phonon processes, after a fit of force constants to given forces (14 atoms, 594 three-phonon q-points): 7.2 min on 16 vCPUs (AMD EPYC).", "Together these used 5.9 vCPU-hours."]}}